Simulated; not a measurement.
{"formula": "HoNi4Au", "space_group": "F-43m", "property": "plasma frequency and Fermi velocity", "method": {"name": "r²SCAN", "program": "Our DFT code and BoltzTraP2 26.3.1", "known_error": "In our tests on 28 metals, its plasma frequencies missed the measured ones by 13% in the median and were mostly too high, most of all in the magnets Fe and FeSn, at 1.7 and 2.6 times the measured."}, "notes": ["BoltzTraP2 interpolated the bands from 104 irreducible k-points. The sums over the Fermi surface are at 300 K, without spin–orbit coupling. The plasma frequency is Drude's, unscreened. All electrons are taken to have one mean free path λ, which isn't calculated. Correlations that make electrons heavier are left out.", "These are the figures of the magnetic order that is given, and can change much with that order.", "The remaining notes are on the crystal's structure and ground state.", "Ho is calculated as trivalent, with its 4f electrons held in the core, so their moment and levels are left out. Its PAW file is pslibrary's, regenerated with an added f projector that was set by agreement with VASP.", "The ground state's values with spin–orbit coupling are our DFT code's without it, plus the changes that VASP finds in r²SCAN, since our DFT code can't add it with our PAW files that hold 4f electrons in the core."], "caution": "The crystal's structure or ground state is in some doubt; see the notes after the results.", "structure": {"cell": {"a": 6.894}, "sites": [["Ho", "4a", 0, 0, 0], ["Ni", "16e", 0.6241, 0.6241, 0.6241], ["Au", "4c", 0.25, 0.25, 0.25]], "relaxed_in": "r²SCAN", "starting_structure": "a calculated one from the Materials Project"}, "values": {"plasma_frequency_eV": 3.15, "rms_fermi_velocity_1e5_m_per_s": 2.39, "resistivity_times_mean_free_path_1e-16_ohm_m2": 15.0, "spin_polarisation_of_current_percent": -6}, "ground_state": {"method": "r²SCAN", "program": "our DFT code", "energy_above_hull_meV_per_atom": 16, "magnetic_order_without_4f_moments": "ferromagnetic"}, "notes_on_the_results": {"notes": ["The mean plasma frequency is 2.16 eV for the majority spin and 2.30 eV for the minority spin, which add in squares. In these sums the two spins have 0.12 and 0.80 states per eV and atom, with root-mean-square velocities of 4.58 and 1.87 × 10⁵ m/s. With one relaxation time, the current's spin polarisation is 6%, in favour of the minority spin.", "The remaining notes are on the crystal's structure and ground state.", "DFT often gives a metal weak moments, outside its 4f shells, that the real one lacks, so this one's may not be real."]}, "run_times": {"this_property": ["Our DFT code, r²SCAN single point with band energies, 2 runs (6 atoms, 10×10×10 k-mesh, spin-polarised): 20 s (bands at 45 k-points) and 25 s (bands at 104 k-points) on 4 vCPUs (AMD EPYC).", "Our DFT code, r²SCAN single point with band energies (6 atoms, 10×10×10 k-mesh, bands at 320 k-points, spin-polarised): 21 s on 16 vCPUs (AMD EPYC).", "BoltzTraP2, band interpolation and Boltzmann transport, 2 runs (6 atoms, 13 bands): 8 s (104 irreducible k-points) and 10 s (45 irreducible k-points) on 4 vCPUs (AMD EPYC).", "Together these used 9.8 vCPU-minutes."]}}